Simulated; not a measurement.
{"formula": "BiRhGeO6", "space_group": "P-31c", "property": "magnetic ground state among collinear orders", "method": {"name": "r²SCAN", "program": "dft", "known_error": "On oxides and halides that come out as metals without a U in our tests, it told rightly whether a magnet has a net moment or is an antiferromagnet in 25 of 44, and gave moments to 32 of 38 that have no magnetic order. Its competing phases and elements may have used any of our builds. Put on one zero, their energies agreed within 0.13 meV per atom in nine of ten, but about one magnetic run in fifty ended in another state."}, "notes": ["The moments are spins alone, and a site's is that within a sphere whose radius is about 0.4 of its atom's shortest bond. That holds only a third to three quarters of a 4d or 5d ion's spin.", "The values with spin–orbit coupling rest on a further run, with no atom moved and the spins started along c. All the others leave it out.", "Without a U, r²SCAN can turn an insulating oxide or halide with moments into a metal.", "The magnetic orders were compared without spin–orbit coupling, which is strong on Rh, and can change which is lowest.", "r²SCAN can give a metal moments that are too large, or that the real one lacks, and can choose the wrong order."], "caution": "Some of these results are doubtful; see the notes after them.", "structure": {"cell": {"a": 5.073, "c": 9.789}, "sites": [["Bi", "2b", 0, 0, 0], ["Rh", "2c", "1/3", "2/3", 0.25], ["Ge", "2d", "2/3", "1/3", 0.25], ["O", "12i", 0.0088, 0.3766, 0.6415]], "relaxed_in": "r²SCAN", "starting_structure": "a calculated one from the Alexandria database"}, "values": {"magnetic_order": "antiferromagnetic", "kind_of_order_is_decided_in_this_method": true, "net_moment_μB_per_formula_unit": 0.0, "site_moments_μB": {"Rh": [0.74, -0.74], "O": [0.1, -0.1]}, "with_spin_orbit": {"sizes_of_spin_moments_μB": {"Rh": 0.72}}, "without_it_on_the_same_k_points": {"sizes_of_spin_moments_μB": {"Rh": 0.74}}, "list_of_orders": [{"order": "the ground state's order (spins opposed in none of the Rh–Rh pairs at 5.08 Å and all at 5.71 Å)", "energy_meV_per_magnetic_atom": -14.3}, {"order": "spins opposed in none of the Rh–Rh pairs at 5.08 Å and half at 5.71 Å", "energy_meV_per_magnetic_atom": -5.5}, {"order": "parallel spins", "energy_meV_per_magnetic_atom": 0}, {"order": "spins opposed in 2/3 of the Rh–Rh pairs at 5.08 Å and 1/3 at 5.71 Å", "energy_meV_per_magnetic_atom": 13.4}]}, "ground_state": {"method": "r²SCAN", "program": "dft", "energy_above_hull_meV_per_atom": 73}, "notes_on_the_results": {"notes": ["By their coarse meshes of k-points, the list's energies can be several meV off.", "Spins are parallel out to 5.07 Å, and opposed in all of the Rh–Rh pairs at 5.70 Å and in all at 7.63 Å. The spins form alternating (001) layers, 4.9 Å apart.", "This is the lowest state found from nine collinear starts. The list's distances and energies, per Rh, are from rougher runs with fewer k-points, on the structure relaxed from parallel spins. With the two compared states relaxed and with the full k-points, this state lies 17.8 meV per Rh below parallel spins. The list leaves out further states, from +17.1 up.", "The Rh ions lie on a symmetry axis and, by a rough count from the net moment, may have their d level partly filled. Uniform strains that split it led to no clearly lower state, but no run started from a Jahn–Teller distortion that alternates from ion to ion. So r²SCAN could have missed a gap that needs such a distortion, or an order of the orbitals or charges."]}}